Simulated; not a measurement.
{"material": "amorphous Sb₂₄Te₃₉Se₃₇", "nominal_atomic_percent": {"Sb": 24.0, "Se": 37.0, "Te": 39.0}, "how_its_cells_were_made": "A learned potential (a NEP) cooled 6 melts of about 100 atoms (starting temperature 1200 K) at 0.7 K/ps, under 0.3 GPa, and another, PET-MAD, annealed them. VASP, in r²SCAN+rVV10 without spin, then relaxed each glass's atoms and volume at 0 K. The melts were cooled under a load, which was chosen to bring six trial glasses near their measured densities. So fast a quench leaves more disorder than a real glass has, and the composition may really crystallise or unmix.", "cells": 6, "density": {"method": "The volume that VASP's r²SCAN+rVV10 gave after the learned potential's quench.", "known_error": "It was about 4% under the measured density in 32 chalcogenide glasses and films.", "g_per_cm3": 5.46}, "thermal_conductivity": {"method": "Calculated by the harmonic theory of Allen and Feldman, in r²SCAN+rVV10 without spin, by our plane-wave PAW DFT code. That relaxed each cell's atoms again at its volume, to 0.003 eV/Å, and found its force constants by perturbation theory, at 300 eV and Γ. They were interpolated to 4×4×4 wavevectors, with the long-ranged forces of the Born charges. Those forces are left out in cells 1, 2, 3 and 4, where the filled and empty levels at that k-point, which may be a defect's, lie within 0.5 eV, and the levels there are smeared by 0.05 eV. A mode's diffusivity sums its couplings to the others by the heat flux, and we gave that sum's delta function a Gaussian's standard deviation of 0.28 to 0.3 meV, which is four spacings of the lower half of the modes. The modes have Bose–Einstein statistics, and the structure is frozen at every temperature. Anharmonicity, the long free paths of sound waves, any electrons' heat and a film's interfaces are left out.", "known_error": "It usually reads low, and it failed its check on changes. For about 35 chalcogenide glasses and films at room temperature, it gave a median of about 0.75 of the measured value, and 0.6 to 1.15 for eight in ten. Most bulk selenides read about 0.7, as did Ge₂Sb₂Te₅, the best-measured film, while one laboratory's films and two Te-rich glasses mostly read high. It followed the changes among bulk Ge–Ga–Se glasses, but among like tellurides it did worse than assuming none. Other temperatures are unchecked, and many such glasses soften or crystallise below 600 K.", "numerical_tests": "In tests on about ten chalcogenide cells, another k-point moved the value at 300 K by up to 4%, and the recommended 500 eV by about 1% at most. Leaving out the Born charges' forces lowered it by 2 to 6%. VASP's force constants, with our own sum, gave 7% more in one cell. Twice the atoms moved GeSe₂'s by −1 ± 3%.", "cautions": ["Some of these results are doubtful; see the notes after them."], "at_300_k_w_per_m_k": 0.154, "its_standard_error_over_the_cells": 0.003, "by_cell_at_300_k_w_per_m_k": {"1": 0.142, "2": 0.162, "3": 0.15, "4": 0.163, "5": 0.157, "6": 0.152}, "thermal_diffusivity_at_300_k_mm2_per_s": 0.126, "by_temperature_w_per_m_k": {"100 K": 0.143, "150 K": 0.15, "200 K": 0.153, "250 K": 0.154, "300 K": 0.154, "400 K": 0.155, "500 K": 0.156, "600 K": 0.156}, "notes_on_the_results": {"cautions": ["In cells 2 and 4, some interpolated modes away from Γ are imaginary, and are left out."]}}, "minimum_thermal_conductivity": {"method": "Cahill and Pohl's formula, for comparison, with the speeds of sound from Voigt's averages of VASP's r²SCAN+rVV10 elastic constants. For those a learned potential proposed how the ions follow a strain.", "known_error": "It reads high. For about 35 chalcogenides, the value at 300 K was a median 1.3 times the measured one, and 1.1 to 2.1 for eight in ten. Such cells' Young's moduli average about 14% under the measured ones, so the speeds are probably a little low.", "longitudinal_and_transverse_speeds_km_per_s": [2.21, 1.17], "at_300_k_w_per_m_k": 0.24, "at_high_temperature_w_per_m_k": 0.25}, "thermodynamics": {"method": "Our harmonic sums over the same r²SCAN+rVV10 modes of our DFT code, at constant volume.", "known_error": "They weren't checked against measurements. They leave out anharmonicity, expansion, the glass transition and the configurational entropy.", "heat_capacity_j_per_g_k": {"100 K": 0.187, "150 K": 0.208, "200 K": 0.217, "250 K": 0.222, "300 K": 0.224, "400 K": 0.227, "500 K": 0.228, "600 K": 0.229}, "vibrational_entropy_at_300_k_j_per_k_and_mole_of_atoms": 48.2, "zero_point_energy_mev_per_atom": 19.2}, "vibrations": {"method": "Our sums over the same harmonic r²SCAN+rVV10 modes and Allen–Feldman diffusivities of our DFT code, with the cells pooled. A participation ratio is 1 where all atoms share a mode's energy equally.", "known_error": "They weren't checked against measurements. In four cells of various glasses, VASP's wavenumbers agreed within about 5 cm⁻¹ (root mean square). So small a cell describes the lowest band poorly, and overstates a localised mode's participation ratio.", "columns": ["per cent of the modes", "their mean diffusivity in mm²/s", "per cent of the conductivity at 300 K", "their mean participation ratio at Γ", "per cent of the infrared intensity at Γ, by the Born charges of cells 5 and 6"], "by_wavenumber_per_cm": {"0 to 20": [3.6, 0.475, 14.0, 0.41, 0.7], "20 to 40": [12.1, 0.262, 25.8, 0.48, 4.0], "40 to 60": [14.6, 0.187, 22.2, 0.48, 5.3], "60 to 80": [14.3, 0.136, 15.7, 0.45, 8.8], "80 to 100": [12.0, 0.096, 9.3, 0.35, 10.6], "100 to 120": [6.7, 0.057, 3.1, 0.22, 10.4], "120 to 140": [6.1, 0.046, 2.2, 0.15, 11.7], "140 to 160": [7.1, 0.043, 2.4, 0.16, 12.6], "160 to 180": [7.7, 0.038, 2.3, 0.16, 13.1], "180 to 200": [7.0, 0.036, 1.9, 0.16, 15.1], "200 to 220": [6.9, 0.021, 1.1, 0.12, 5.3], "220 to 240": [1.8, 0.007, 0.1, 0.05, 2.4], "240 to 260": [0.1, 0.0, 0.0, 0.02, 0.0]}}, "run_times": ["r²SCAN+rVV10 relaxation, perturbation theory and Allen–Feldman sums in our DFT code, 4 runs (100 atoms): 2,926 to 2,973 s each on 16 vCPUs (AMD EPYC).", "r²SCAN+rVV10 relaxation, perturbation theory with a field and Allen–Feldman sums in our DFT code, 2 runs (100 atoms): 2,942 to 2,962 s each on 16 vCPUs (AMD EPYC)."]}